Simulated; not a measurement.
{"formula": "Ni3Sn5Sb", "space_group": "P2/m", "property": "relaxed structure and formation energy", "method": {"name": "r²SCAN", "program": "dft", "known_error": "On alloys and other crystals with few anions or none in our tests, it missed measured formation enthalpies by 0.05 eV per atom and volumes by 1.5% on average. Its competing phases and elements may have used any of our builds. Put on one zero, their energies agreed within 0.13 meV per atom in nine of ten, but about one magnetic run in fifty ended in another state."}, "notes": ["A learned potential took the relaxation's first steps, and DFT finished it. No distortion of lower symmetry was looked for, except any that an order of spins or orbitals brings, so the crystal may be unstable against one.", "The values with spin–orbit coupling rest on a further run, with no atom moved. All the others leave it out.", "The hull is built from a list of measured and predicted phases of these elements, in the same method. Most of those were relaxed by a learned potential and then loosely by DFT, which in a few left the potential's cell as it was.", "In our tests the cohesive energies of 22 transition metals missed by 0.4 eV per atom on average, and a compound carries its elements' errors in proportion.", "The states at the Fermi level are averaged over about 0.1 eV.", "A label such as Ni1 counts that element's sites, in the structure's order.", "The formation energy is relative to ferromagnetic fcc Ni, grey Sn and rhombohedral Sb.", "Our list of phases has no other structure of this formula, so none was compared.", "r²SCAN puts grey tin, the reference for Sn, about 0.1 eV per atom too far below white tin, the metal (against the real difference in Mehl et al., arXiv:2010.07168). So a metal's formation energy can be about 0.1 eV too high for each Sn atom, as our fit to measured intermetallics also finds, with a wide scatter. That changes its energy above the hull only where elemental Sn is a competing phase."], "values": {"formation_energy_eV_per_atom": -0.086, "energy_above_hull_meV_per_atom": 77, "cohesive_energy_eV_per_atom": 3.73, "band_gap_eV": 0.0, "states_at_fermi_level_per_eV_per_atom": 0.42, "unenhanced_sommerfeld_coefficient_mJ_per_K2_per_mol_of_atoms": 0.98, "density_g_per_cm3": 7.92, "volume_Å3_per_atom": 20.77, "magnetic_order": "none", "formation_energy_with_spin_orbit_eV_per_atom": -0.083, "band_gap_with_spin_orbit_eV": 0.0, "states_at_fermi_level_with_spin_orbit_per_eV_per_atom": 0.42, "dimensions_of_bonding": 3, "is_polar": false, "nearest_neighbours_Å": {"Ni–Sb": 2.52, "Ni–Sn": 2.55}, "neighbours": {"Ni1 and Ni2": "6 Sn at 2.55 to 2.58 Å [octahedron, angles 83 to 97°]", "Ni3": "2 Sb at 2.52 Å and 4 Sn (2 at 2.57, 1 at 2.58 and 1 at 2.59 Å)", "Ni4": "1 Sb at 2.52 Å and 5 Sn (2 at 2.55 and 3 at 2.57 Å)", "Sn1, Sn2, Sn3 and Sn4": "3 Ni at 2.55 to 2.59 Å and 1 Sn at 3.03 to 3.12 Å", "Sn5": "3 Ni at 2.57 Å and 1 Sb at 2.97 Å", "Sb": "3 Ni at 2.52 Å and 1 Sn at 2.97 Å"}, "shortest_distances_of_other_pairs_Å": {"Ni–Ni": 3.4, "Sb–Sb": 3.4}, "lowest_mixture_of_other_formulas": [{"formula": "Ni3Sn2Sb", "space_group": "Cmcm", "share_of_atoms": 0.667, "formation_energy_eV_per_atom": -0.244, "structure_is_by_analogy": true}, {"formula": "Sn", "share_of_atoms": 0.333}], "energy_above_that_mixture_meV_per_atom": 77}, "structure": {"cell": {"a": 6.385, "b": 3.405, "c": 17.2, "beta": 90.9}, "sites": [["Ni", "1a", 0, 0, 0], ["Ni", "1h", 0.5, 0.5, 0.5], ["Ni", "2m", 0.0036, 0, 0.6701], ["Ni", "2n", 0.4934, 0.5, 0.8314], ["Sn", "2m", 0.3491, 0, 0.5942], ["Sn", "2m", 0.3534, 0, 0.9298], ["Sn", "2m", 0.3588, 0, 0.2638], ["Sn", "2n", 0.1461, 0.5, 0.4281], ["Sn", "2n", 0.1487, 0.5, 0.0982], ["Sb", "2n", 0.1358, 0.5, 0.7671]], "relaxed_in": "r²SCAN", "before_relaxation": {"source": "a calculated one from the Alexandria database", "space_group": "P2/m", "cell": {"a": 6.582, "b": 3.421, "c": 17.013, "beta": 90.6}, "sites": [["Ni", "1a", 0, 0, 0], ["Ni", "1h", 0.5, 0.5, 0.5], ["Ni", "2m", 0.0047, 0, 0.6699], ["Ni", "2n", 0.4942, 0.5, 0.8312], ["Sn", "2m", 0.3462, 0, 0.5958], ["Sn", "2m", 0.3501, 0, 0.9316], ["Sn", "2m", 0.3523, 0, 0.2652], ["Sn", "2n", 0.1514, 0.5, 0.429], ["Sn", "2n", 0.1541, 0.5, 0.0987], ["Sb", "2n", 0.1423, 0.5, 0.7674]]}}, "notes_on_the_results": {"notes": ["The relaxed crystal is itself among the listed phases, one from Alexandria.", "No lower state came from starting with parallel spins."]}, "run_times": {"relaxation_and_ground_state": ["The learned potential PET-OMat, first guess at the structure, which DFT may not use (18 atoms): 9 s on 4 vCPUs (AMD EPYC).", "r²SCAN single point (18 atoms, 24 k-points, spin-polarised): 46 s on 4 vCPUs (Intel Xeon).", "r²SCAN single point, 4 runs (18 atoms): from 12 s (100 k-points, light settings) to 56 s (224 k-points) on 16 vCPUs, summing to 2.0 min.", "r²SCAN relaxation, 2 runs (18 atoms): 49 s (224 k-points, 6 steps) and 55 s (120 k-points, 11 steps) on 16 vCPUs (Intel Xeon).", "r²SCAN single point with band energies (18 atoms, 120 k-points, bands at 190 k-points): 57 s on 16 vCPUs (Intel Xeon).", "r²SCAN single point with density of states (18 atoms, 70 k-points, 560-point k-mesh for the density of states): 40 s on 16 vCPUs (Intel Xeon).", "r²SCAN+SOC single point with density of states (18 atoms, 70 k-points, 560-point k-mesh for the density of states): 1.8 min on 16 vCPUs (Intel Xeon).", "Together these used 2.0 vCPU-hours."]}}